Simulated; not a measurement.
{"formula": "MgZnNiF6", "space_group": "P-31c", "property": "phonon spectrum", "method": {"name": "harmonic phonons by finite displacements in r²SCAN+U", "program": "The DFT code for the forces and phonopy 4.13 for the interpolation, with our own scripts for the force constants and sums", "known_error": "In our tests of r²SCAN on magnetic insulators, mostly with a U, the highest optical frequency at Γ, without any longitudinal shift, was typically 1% from the measured one and at worst 35% (17 crystals), and the entropy, which lacks the spins' part, up to 22% too low (4)."}, "notes": ["The force constants are from frozen waves at 4 distinct wavevectors, on a superlattice that is at least 10 Å across.", "The LO–TO splitting is from Born charges and ε∞ found by perturbation theory with PBEsol+U, on the crystal as relaxed in PBEsol+U, with a U of 6.2 eV on Ni, so the longitudinal modes and the highest frequency are less sure than the rest.", "The optical frequencies at Γ are without the shift of the longitudinal modes.", "The sums over the modes are given whether or not the crystal survives to each temperature, and leave out anharmonicity, thermal expansion and the spins' part.", "An instability between the calculated wavevectors could be missed, as could a weak one to a uniform strain.", "The Debye temperature is that of a Debye spectrum with the same mean frequency, and can lie far from the usual one, which rests on the sound waves.", "The dispersion's lines are in the reciprocal axes of the conventional cell, and run from Γ up to the wave that doubles the primitive cell. A point with * is interpolated, which is least sure for the lowest branches, and can make a real mode imaginary. At ζ = 0 the longitudinal modes have their shift for that direction.", "The remaining notes are on the crystal's structure and ground state.", "In our tests on five chlorides and bromides, the gap in r²SCAN with a U was up to 1.5 eV too narrow. We have tested no fluoride, whose gap may be several eV too narrow.", "r²SCAN+U can choose the wrong magnetic order, or give one to a crystal that really has none."], "values": {"has_imaginary_modes": false, "highest_frequency_cm-1": 559, "optical_frequencies_at_gamma_cm-1": [99, 121, 121, 135, 143, 143, 173, 183, 195, 195, 195, 195, 209, 224, 224, 241, 241, 249, 249, 274, 294, 294, 294, 294, 300, 302, 304, 312, 312, 326, 326, 331, 331, 355, 356, 363, 363, 385, 389, 389, 403, 403, 408, 418, 456, 456, 473, 473, 493, 497, 544], "highest_longitudinal_frequency_at_gamma_cm-1": 559, "frequencies_at_zone_boundary_cm-1": {"A": [71, 71, 71, 71, 93, 93, 133, 133, 174, 174, 174, 174, 219, 219, 219, 219, 222, 222, 237, 237, 237, 237, 276, 276, 300, 300, 300, 300, 310, 310, 316, 316, 316, 316, 343, 343, 343, 343, 362, 362, 399, 399, 399, 399, 400, 400, 465, 465, 465, 465, 495, 495, 546, 546], "M": [84, 110, 113, 120, 122, 134, 141, 142, 152, 156, 162, 175, 180, 191, 198, 198, 204, 213, 215, 229, 252, 262, 263, 272, 275, 282, 284, 300, 301, 302, 316, 323, 332, 340, 353, 355, 357, 359, 368, 370, 390, 390, 400, 414, 434, 439, 443, 462, 465, 466, 470, 502, 504, 547], "L": [97, 97, 116, 116, 125, 125, 146, 146, 155, 155, 170, 170, 176, 176, 189, 189, 210, 210, 234, 234, 255, 255, 269, 269, 286, 286, 292, 292, 304, 304, 319, 319, 322, 322, 351, 351, 360, 360, 370, 370, 386, 386, 420, 420, 434, 434, 449, 449, 465, 465, 484, 484, 529, 529]}, "dispersion_cm-1": {"(ζ, 0, 0)": {"ζ = 0": [0, 0, 0, 99, 121, 121, 135, 143, 143, 173, 183, 195, 195, 195, 197, 209, 224, 230, 241, 241, 249, 266, 274, 294, 294, 294, 294, 300, 302, 304, 312, 312, 326, 331, 331, 336, 355, 356, 363, 363, 385, 389, 389, 403, 408, 418, 456, 456, 458, 473, 493, 497, 544, 559], "ζ = 1/4*": [64, 68, 100, 114, 115, 118, 133, 144, 148, 169, 180, 182, 184, 198, 198, 203, 205, 218, 226, 230, 257, 265, 277, 278, 283, 286, 297, 304, 306, 308, 309, 313, 324, 326, 338, 346, 347, 360, 364, 379, 384, 394, 398, 408, 419, 430, 451, 460, 461, 468, 486, 497, 521, 554], "ζ = 1/2": [84, 110, 113, 120, 122, 134, 141, 142, 152, 156, 162, 175, 180, 191, 198, 198, 204, 213, 215, 229, 252, 262, 263, 272, 275, 282, 284, 300, 301, 302, 316, 323, 332, 340, 353, 355, 357, 359, 368, 370, 390, 390, 400, 414, 434, 439, 443, 462, 465, 466, 470, 502, 504, 547]}, "(ζ, ζ, 0)": {"ζ = 0": [0, 0, 0, 99, 121, 121, 135, 143, 143, 173, 183, 195, 195, 195, 197, 209, 224, 230, 241, 241, 249, 266, 274, 294, 294, 294, 294, 300, 302, 304, 312, 312, 326, 331, 331, 336, 355, 356, 363, 363, 385, 389, 389, 403, 408, 418, 456, 456, 458, 473, 493, 497, 544, 559], "ζ = 1/3*": [100, 100, 105, 110, 126, 126, 141, 141, 157, 163, 163, 177, 180, 190, 190, 204, 209, 209, 214, 214, 262, 262, 264, 280, 283, 283, 285, 291, 299, 299, 315, 326, 326, 346, 346, 347, 359, 359, 362, 383, 393, 393, 403, 418, 418, 441, 455, 455, 459, 459, 493, 493, 501, 543], "ζ = 1/2": [84, 110, 113, 120, 122, 134, 141, 142, 152, 156, 162, 175, 180, 191, 198, 198, 204, 213, 215, 229, 252, 262, 263, 272, 275, 282, 284, 300, 301, 302, 316, 323, 332, 340, 353, 355, 357, 359, 368, 370, 390, 390, 400, 414, 434, 439, 443, 462, 465, 466, 470, 502, 504, 547]}, "(0, 0, ζ)": {"ζ = 0": [0, 0, 0, 99, 121, 121, 140, 143, 143, 173, 195, 195, 195, 195, 209, 209, 224, 224, 241, 241, 249, 249, 274, 294, 294, 294, 294, 300, 302, 304, 312, 312, 326, 326, 331, 331, 355, 363, 363, 375, 385, 389, 389, 403, 403, 408, 456, 456, 473, 473, 493, 497, 542, 544], "ζ = 1/4*": [36, 36, 51, 102, 102, 102, 137, 153, 157, 157, 187, 187, 204, 204, 214, 220, 225, 225, 238, 238, 243, 243, 272, 289, 296, 296, 298, 298, 306, 310, 311, 311, 323, 323, 334, 334, 355, 355, 357, 369, 391, 394, 394, 402, 402, 406, 459, 459, 471, 471, 494, 496, 544, 545], "ζ = 1/2": [71, 71, 71, 71, 93, 93, 133, 133, 174, 174, 174, 174, 219, 219, 219, 219, 222, 222, 237, 237, 237, 237, 276, 276, 300, 300, 300, 300, 310, 310, 316, 316, 316, 316, 343, 343, 343, 343, 362, 362, 399, 399, 399, 399, 400, 400, 465, 465, 465, 465, 495, 495, 546, 546]}}, "density_of_states": {"bin_width_cm-1": 40, "percent_of_modes": [0, 1, 7, 9, 11, 9, 8, 14, 11, 9, 6, 9, 4, 3]}, "mean_frequency_cm-1": 293, "mean_frequency_by_element_cm-1": {"Mg": 352, "Zn": 193, "Ni": 224, "F": 311}, "debye_temperature_of_the_mean_frequency_K": 562, "widest_gap_cm-1": 0, "zero_point_energy_meV_per_atom": 54.4, "vibrational_free_energy_meV_per_atom": {"50 K": 54, "100 K": 53, "200 K": 44, "298 K": 26, "600 K": -68, "1000 K": -249}, "vibrational_entropy_J_per_K_mol_atoms": {"50 K": 1.0, "100 K": 4.6, "200 K": 13.6, "298 K": 21.2, "600 K": 37.0, "1000 K": 49.4}, "isochoric_heat_capacity_J_per_K_mol_atoms": {"50 K": 2.5, "100 K": 8.6, "200 K": 17.2, "298 K": 20.8, "600 K": 23.8, "1000 K": 24.5}, "isochoric_specific_heat_at_298_K_J_per_g_K": 0.714, "mean_on_site_force_constant_N_per_m": {"Mg": 203, "Zn": 188, "Ni": 204, "F": 122}, "rms_displacement_along_one_axis_at_298_K_Å": {"Mg": 0.081, "Zn": 0.083, "Ni": 0.071, "F": 0.092}, "rms_displacement_along_one_axis_at_0_K_Å": {"Mg": 0.05, "Zn": 0.042, "Ni": 0.04, "F": 0.059}, "rms_displacement_by_axis_at_298_K_Å": {"Mg": {"c": 0.09, "perpendicular to c": 0.075}, "Zn": {"c": 0.097, "perpendicular to c": 0.075}, "Ni": {"c": 0.071, "perpendicular to c": 0.072}, "F": {"c": 0.095, "perpendicular to c": 0.09}}}, "structure": {"cell": {"a": 5.09, "c": 8.765}, "sites": [["Mg", "2c", "1/3", "2/3", 0.25], ["Zn", "2d", "2/3", "1/3", 0.25], ["Ni", "2b", 0, 0, 0], ["F", "12i", 0.0068, 0.3361, 0.1286]], "relaxed_in": "r²SCAN+U (U = 2.4 eV on Ni)", "starting_structure": "a calculated one from the Alexandria database"}, "ground_state": {"method": "r²SCAN+U", "program": "dft", "energy_above_hull_meV_per_atom": 41, "magnetic_order": "antiferromagnetic"}, "notes_on_the_results": {"notes": ["The zone's boundary is listed only where a wave doubles the cell. The softest mode there has 44% of its kinetic energy on F, 27% on Zn and 20% on Ni, and moves the atoms mostly perpendicular to c.", "The spectrum has no gap wider than 6 cm⁻¹.", "The forces are those of its calculated antiferromagnetic order at 0 K."]}, "run_times": {"this_property": ["r²SCAN+U single point (18 atoms, 96 k-points, spin-polarised): 36 s on 4 vCPUs (Intel Xeon).", "r²SCAN+U single point, 47 runs (spin-polarised): from 12 s (18 atoms, 96 k-points) to 2.4 min (36 atoms, 48 k-points) on 16 vCPUs, summing to 46 min.", "PBEsol+U single point (18 atoms, 48 k-points, spin-polarised): 12 s on 4 vCPUs (Intel Xeon).", "PBEsol+U single point (18 atoms, 320 k-points, spin-polarised): 12 s on 16 vCPUs (AMD EPYC).", "PBEsol+U relaxation (18 atoms, 48 k-points, spin-polarised, 5 steps): 9 s on 16 vCPUs (AMD EPYC).", "PBEsol+U single point with band energies, 2 runs (18 atoms, 320 k-points, spin-polarised): 8 s (bands at 4 k-points) and 27 s (bands at 72 k-points) on 16 vCPUs.", "PBEsol+U DFPT permittivity and Born charges with their ground state (18 atoms, 48 k-points, further k-points of its own for the field's response, spin-polarised): 30 s on 16 vCPUs (Intel Xeon).", "phonopy, phonon spectrum and thermal properties from given force constants (18 atoms): 6 s on 4 vCPUs (AMD EPYC).", "phonopy, phonon density of states from given force constants (18 atoms): 3 s on 4 vCPUs (AMD EPYC).", "phonopy, phonon dispersion from given force constants (18 atoms): 1 s on 4 vCPUs (AMD EPYC).", "Together these used 13 vCPU-hours."]}}